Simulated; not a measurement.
{"formula": "WMo2S6", "space_group": "P3m1", "property": "effective masses", "method": {"name": "r²SCAN+rVV10 without spin–orbit coupling or phonons, as the bare bands' conductivity masses, averaged over each edge's carriers at 300 K", "program": "The DFT code and BoltzTraP2 26.3.1", "known_error": "In our tests against HSE06 with spin–orbit coupling, r²SCAN's mean masses were 8% off for the electrons of 12 semiconductors and 13% off for the holes of nine, which were mostly too light."}, "notes": ["A carrier's mass is the harmonic mean over directions.", "The distance to the next band is the least at one k-point, among the states within 0.1 eV of the edge.", "Spin–orbit coupling on its heavy atoms can change the masses markedly."], "caution": "The crystal's structure or ground state is in some doubt; see the notes after the results.", "values": {"electron_mass_mₑ": 0.74, "electron_masses_by_direction_mₑ": {"in the ab plane": 0.53, "along c": 4.1}, "electron_density_of_states_mass_mₑ": 3.0, "effective_density_of_conduction_states_at_300_K_per_cm3": 1.3e+20, "conduction_bottom_at": "K", "distance_to_the_next_conduction_band_eV": 0.0, "hole_mass_mₑ": 0.89, "hole_masses_by_direction_mₑ": {"in the ab plane": 0.78, "along c": 1.2}, "hole_density_of_states_mass_mₑ": 0.83, "effective_density_of_valence_states_at_300_K_per_cm3": 1.9e+19, "valence_top_at": "A", "distance_to_the_next_valence_band_eV": 0.13}, "structure": {"cell": {"a": 3.171, "c": 19.266}, "sites": [["W", "1a", 0, 0, 0], ["Mo", "1a", 0, 0, 0.3538], ["Mo", "1b", "1/3", "2/3", 0.6765], ["S", "1a", 0, 0, 0.5958], ["S", "1a", 0, 0, 0.7573], ["S", "1b", "1/3", "2/3", 0.0811], ["S", "1b", "1/3", "2/3", 0.273], ["S", "1b", "1/3", "2/3", 0.4346], ["S", "1b", "1/3", "2/3", 0.9189]], "relaxed_in": "r²SCAN+rVV10", "starting_structure": "a calculated one from the Alexandria database"}, "ground_state": {"method": "r²SCAN+rVV10", "program": "dft", "energy_above_hull_meV_per_atom": 8, "magnetic_order": "none"}, "notes_on_the_results": {"notes": ["Two bands meet at the conduction bottom.", "The remaining notes are on the crystal's structure and ground state.", "At its size, the gap in r²SCAN+rVV10 is typically 20 to 40% too narrow, by our tests, and can be under half the real one."]}, "run_times": {"this_property": ["r²SCAN+rVV10 single point with band energies, 2 runs (9 atoms, 98 k-points): 7 s (bands at 1 k-point) and 18 s (bands at 48 k-points) on 4 vCPUs (AMD EPYC).", "r²SCAN+rVV10 single point with band energies, 4 runs (9 atoms, 98 k-points): from 10 s (bands at 249 k-points) to 15 s (bands at 258 k-points) on 16 vCPUs (AMD EPYC), summing to 50 s.", "BoltzTraP2, band interpolation and Boltzmann transport (9 atoms, 5 bands, 515 irreducible k-points): 5 s on 4 vCPUs (Intel Xeon).", "Together these used 15 vCPU-minutes."]}}